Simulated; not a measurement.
{"formula": "CaZn7O8", "space_group": "P3m1", "property": "Seebeck coefficient against doping and temperature", "of": {"carriers": "holes"}, "method": {"name": "Boltzmann equation at a constant relaxation time, on r²SCAN's bands with spin–orbit coupling", "program": "The DFT code and BoltzTraP2 26.3.1", "known_error": "In our only tests with gaps over 1 eV in r²SCAN, on three oxides and TiCoSb, whose gaps reach 2.2 eV, it fell short of all 14 measured coefficients, typically by a third."}, "notes": ["BoltzTraP2 interpolated the bands from 61 k-points that symmetry leaves distinct, and misses further points near the edges by about 1 meV.", "Each mass is that of one parabolic band with as many holes and the same conductivity or Seebeck coefficient.", "The values without an axis are for grains of all orientations side by side.", "While one sign of carrier conducts, the coefficient depends on how the relaxation time changes with energy, and not on its length. The second set of values has scattering in proportion to the density of states, which in doped crystals missed measurements by more, nearly always falling short, and sometimes had the wrong sign.", "Doping only moves the Fermi level in the static crystal's bands, which is crude at 10²¹ per cm³. Phonon drag and polarons are left out, and whether the crystal can be so doped or so heated isn't calculated.", "The remaining notes are on the crystal's structure and ground state.", "The gap of an oxide of Zn, Cd, In or tetravalent Sn in r²SCAN is often half the real one."], "caution": "Some of these results are doubtful; see the notes after them.", "values": {"net_doping_per_cm3": [1e+18, 1e+19, 1e+20, 1e+21], "seebeck_coefficient_microvolt_per_K": {"300 K": [672, 474, 286, 126], "600 K": [777, 579, 382, 194], "900 K": [819, 622, 424, 228]}, "seebeck_coefficient_with_scattering_by_density_of_states_microvolt_per_K": {"300 K": [549, 354, 181, 77], "600 K": [692, 494, 301, 135], "900 K": [669, 557, 362, 176]}, "seebeck_coefficient_by_axis_microvolt_per_K": {"a": {"300 K": [664, 467, 280, 124], "600 K": [773, 575, 378, 191], "900 K": [814, 617, 419, 224]}, "c": {"300 K": [691, 493, 301, 132], "600 K": [787, 589, 392, 201], "900 K": [828, 631, 433, 237]}}, "conductivity_over_relaxation_time_1e18_per_ohm_m_s": {"300 K": [0.01, 0.1, 1.0, 9.9], "600 K": [0.0095, 0.095, 0.94, 9.1], "900 K": [0.0083, 0.083, 0.82, 7.9]}, "conductivity_over_relaxation_time_by_axis_1e18_per_ohm_m_s": {"a": {"300 K": [0.011, 0.11, 1.1, 10], "600 K": [0.0099, 0.099, 0.99, 9.4], "900 K": [0.0085, 0.085, 0.85, 8.1]}, "c": {"300 K": [0.0085, 0.085, 0.86, 9.0], "600 K": [0.0086, 0.086, 0.86, 8.5], "900 K": [0.0078, 0.078, 0.78, 7.6]}}, "undoped_seebeck_coefficient_microvolt_per_K": {"900 K": -726}, "undoped_seebeck_coefficient_with_scattering_by_density_of_states_microvolt_per_K": {"900 K": -824}, "undoped_seebeck_coefficient_by_axis_microvolt_per_K": {"a": {"900 K": -724}, "c": {"900 K": -730}}, "undoped_conductivity_over_relaxation_time_1e18_per_ohm_m_s": {"900 K": 0.00076}, "undoped_conductivity_over_relaxation_time_by_axis_1e18_per_ohm_m_s": {"a": {"900 K": 0.00077}, "c": {"900 K": 0.00073}}, "undoped_carriers_of_each_sign_per_cm3": {"900 K": 6800000000000000.0}, "fermi_level_below_the_valence_band_top_eV": {"300 K": [-0.12, -0.06, 0.0, 0.09], "600 K": [-0.32, -0.2, -0.08, 0.06], "900 K": [-0.54, -0.36, -0.18, 0.01]}, "conductivity_mass_in_electron_masses": {"300 K": [2.7, 2.7, 2.7, 2.9], "600 K": [3.0, 3.0, 3.0, 3.1], "900 K": [3.4, 3.4, 3.4, 3.6]}, "seebeck_mass_in_electron_masses": {"300 K": [4.0, 4.0, 4.2, 4.8], "600 K": [4.5, 4.5, 4.5, 4.5], "900 K": [4.2, 4.2, 4.2, 4.1]}, "highest_power_factor_over_relaxation_time_1e10_W_per_m_K2_s": {"300 K": 16, "600 K": 34, "900 K": 41}, "doping_at_that_power_factor_per_cm3": {"300 K": 1e+21, "600 K": 1e+21, "900 K": 1e+21}, "seebeck_coefficient_at_that_power_factor_microvolt_per_K": {"300 K": 126, "600 K": 194, "900 K": 228}, "gap_of_these_bands_eV": 1.53}, "structure": {"cell": {"a": 6.603, "c": 5.249}, "sites": [["Ca", "1a", 0, 0, 0], ["Zn", "1b", "1/3", "2/3", 0.4979], ["Zn", "3d", 0.5001, 0.4999, 0.9969], ["Zn", "3d", 0.8285, 0.1715, 0.5015], ["O", "1a", 0, 0, 0.4311], ["O", "1b", "1/3", "2/3", 0.88], ["O", "3d", 0.4987, 0.5013, 0.3769], ["O", "3d", 0.8196, 0.1804, 0.8735]], "relaxed_in": "r²SCAN", "starting_structure": "a calculated one, made by putting other elements into a structure from the Materials Project or the Crystallography Open Database and relaxing it with the learned potential PET-OMat"}, "ground_state": {"method": "r²SCAN", "program": "dft", "energy_above_hull_meV_per_atom": 39, "magnetic_order": "none"}, "notes_on_the_results": {"notes": ["The bands have a gap of 1.53 eV, against a gap of 1.55 eV without spin–orbit coupling.", "Within 0.3 eV of their top, the valence bands have maxima at Γ (one valley), at Γ (one valley, 0.04 eV lower) and at Γ (one valley, 0.06 eV lower).", "At 900 K and light doping, the undoped crystal's own electrons and holes shrink the second set's values, which then hang on the gap.", "The undoped values hang on the gap, and the coefficient above all on the assumption that electrons and holes have the same relaxation time. At 900 K they hold only for a perfect crystal, since a real one's defects can outnumber so few carriers. At 900 K the coefficient can be tens of μV/K off, since the sums count no state over 18 kT from the Fermi level. At 300 and 600 K the gap is too wide for the sums to give them.", "The highest power factor is sought among the dopings of 10¹⁷ to 10²¹ per cm³ that give the coefficient the carriers' own sign, and leave the Fermi level within 0.5 eV of the gap. At 300, 600 and 900 K it is still rising at one of those limits."]}, "run_times": {"this_property": ["r²SCAN+SOC single point with band energies, 3 runs (16 atoms, 60 k-points): from 14 s (bands at 18 k-points) to 19 s (bands at 32 k-points) on 16 vCPUs (AMD EPYC), summing to 51 s.", "BoltzTraP2, band interpolation and Boltzmann transport (16 atoms, 24 bands, 61 irreducible k-points): 9 s on 4 vCPUs (AMD EPYC).", "BoltzTraP2, band interpolation and search for valleys (16 atoms, 24 bands, 61 irreducible k-points): 2 s on 4 vCPUs (AMD EPYC).", "Together these used 14 vCPU-minutes."]}}